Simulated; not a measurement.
{"formula": "NdGaO3", "space_group": "Pnma", "property": "relaxed structure and ground state", "method": {"name": "MS2", "program": "VASP 6.6.1", "in_general": "The crystal is relaxed with density functional theory in VASP, a plane-wave PAW code, using MS2, a meta-GGA functional, with spin. DFT starts from a learned potential's guess (PET-MAD or PET-OMat) where that lies near the starting structure, and from the starting structure too where the guess goes far. A few collinear magnetic orders are tried wherever a moment survives, and the relaxation keeps the starting symmetry unless such an order lowers it. All this is at 0 K, for perfectly ordered crystals, without zero-point energy, spin–orbit coupling, a Hubbard U or long-range dispersion forces. VASP gives the energies, forces and stresses, and our own optimiser moves the atoms and the cell, with the stress corrected for the finite cutoff. In our tests, runs on one structure settled in states up to 0.17 eV per atom apart, and volumes were up to 8% too small.", "caveats": ["Holding 4f in the core can leave false steps in formation energy against La and Lu, which keep it in the valence. We haven't measured them in MS2. A frozen 4f shell overstates the lanthanides' contraction. In our r²SCAN tests against measured cells, insulators' volumes were typically 2% too large with Pr or Nd and 1 to 2% too small with Dy to Tm, against 0.5% too large with Y, La or Lu.", "Our PAW files hold the 4f electrons of Nd in the core, as those of a trivalent ion, so its 4f moments and levels are left out unless a method treats that shell by name."]}, "notes": ["Nd is calculated as trivalent, with its 4f electrons held in the core, so their moment and levels are left out.", "Holding 4f in the core can leave false steps in formation energy against La and Lu, which keep it in the valence. We haven't measured them in MS2. A frozen 4f shell overstates the lanthanides' contraction. In our r²SCAN tests against measured cells, insulators' volumes were typically 2% too large with Pr or Nd and 1 to 2% too small with Dy to Tm, against 0.5% too large with Y, La or Lu."], "values": {"volume_Å3_per_atom": 11.53, "density_g_per_cm3": 7.55, "formation_energy_eV_per_atom": -2.729, "band_gap_eV": 4.06, "least_direct_gap_eV": 4.13, "magnetic_order_without_4f_moments": "none"}, "structure": {"cell": {"a": 5.516, "b": 7.723, "c": 5.413}, "sites": [["Nd", "4c", 0.0473, 0.25, 0.4878], ["Ga", "4a", 0, 0, 0], ["O", "4c", 0.4801, 0.25, 0.5851], ["O", "8d", 0.2092, 0.5458, 0.7105]], "relaxed_in": "MS2", "starting_structure": "a measured one from the Crystallography Open Database", "before_relaxation": {"space_group": "Pnma", "cell": {"a": 5.495, "b": 7.687, "c": 5.418}, "sites": [["Nd", "4c", 0.0427, 0.25, 0.4909], ["Ga", "4a", 0, 0, 0], ["O", "4c", 0.4819, 0.25, 0.5803], ["O", "8d", 0.2092, 0.5426, 0.7098]]}}, "measured": ["Measured at an unlisted temperature: a = 5.495 Å, b = 7.687 Å and c = 5.418 Å (Vasylechko et al., Journal of Alloys and Compounds 297, 46, 2000; COD 1522094). The relaxed volume is 0.8% larger. In the measured cell, the relaxed fractional coordinates put every atom within 0.03 Å of its measured place."], "notes_on_the_results": {"notes": ["Relaxed NdGaO₃: space group Pnma, 20 atoms in the primitive cell, 11.53 Å³ per atom, 7.55 g/cm³", "Neighbours: Nd has 8 O at 2.34 to 2.73 Å [2 more O at 3.12 to 3.17 Å]. Ga has 6 O (2 at 1.98, 2 at 1.99 and 2 at 2.00 Å) [GaO₆ octahedron]. O1 has 2 Ga at 1.99 Å (152° apart) and 2 Nd at 2.34 and 2.44 Å. O2 has 2 Ga at 1.98 and 2.00 Å (153° apart) and 3 Nd (1 at 2.38, 1 at 2.56 and 1 at 2.73 Å). The shortest Nd–Ga distance is 3.16 Å, Nd–Nd 3.77 Å and Ga–Ga 3.86 Å.", "Formation energy: −2.729 eV per atom, from double hcp Nd (space group P6_3/mmc), α-Ga (space group Cmce) and O₂ molecules.", "Magnetism: no moments survive from a start with parallel spins. Nd's 4f moment is left out, since its 4f electrons are held in the core.", "Band gap (MS2): 4.06 eV, indirect, from the zone-boundary point k = (0.5, 0, 0.5) to Γ. The least direct gap is 4.13 eV, at Γ. Here k is in the reciprocal axes of the conventional cell."]}, "run_times": {"this_calculation": ["The learned potential PET-OMat, first guess at the structure, which DFT may not use (20 atoms): 8 s on 4 vCPUs (AMD EPYC).", "VASP, MS2 single point (20 atoms, 24 k-points, spin-polarised, light settings): 5.4 min on 4 vCPUs (Intel Xeon).", "VASP, MS2 single point (20 atoms, 96 k-points): 4.2 min on 16 vCPUs (AMD EPYC).", "The learned potential PET-OMat, finite-difference Hessian to precondition DFT's relaxation (20 atoms): 11 s on 4 vCPUs (Intel Xeon).", "VASP, MS2 relaxation (20 atoms, 24 k-points, 3 steps): 6.6 min on 16 vCPUs (AMD EPYC).", "VASP, MS2 single point with band energies (20 atoms, 36 k-points, bands at 87 k-points): 12 min on 16 vCPUs (AMD EPYC).", "Together these used 6.4 vCPU-hours."]}}